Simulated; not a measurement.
{"formula": "KBiZnTe3", "space_group": "P2_1/m", "property": "relaxed structure and formation energy", "method": {"name": "r²SCAN+rVV10", "program": "dft"}, "notes": ["A learned potential took the relaxation's first steps, and DFT finished it. No distortion of lower symmetry was looked for, except any that an order of spins or orbitals brings, so the crystal may be unstable against one.", "The values with spin–orbit coupling rest on a further run, with no atom moved. All the others leave it out. In our tests on four compounds of Pb, formation energies lay 0.12 eV per atom below measured enthalpies on average without the coupling, and 0.03 below with it.", "The hull is built from a list of measured and predicted phases of these elements, in the same method. Most of those were relaxed by a learned potential and then loosely by DFT, which in a few left the potential's cell as it was.", "Without spin–orbit coupling, which lowers free atoms of Tl, Pb, Bi and Po, the cohesive energy is too high.", "A label such as Te1 counts that element's sites, in the structure's order.", "The formation energy is relative to bcc K, rhombohedral Bi, hcp Zn and trigonal Te.", "Our list of phases has no other structure of this formula, so none was compared.", "Without spin–orbit coupling, the gap in r²SCAN+rVV10 of a compound of Pb, Bi or Po can be far wider than the real one, as it is in PbTe and Bi₂Te₃.", "With spin–orbit coupling a gap in r²SCAN+rVV10 is usually too narrow, so it needn't be nearer the real one than the gap without."], "structure": {"cell": {"a": 9.713, "b": 4.408, "c": 10.122, "beta": 105.44}, "sites": [["K", "2e", 0.1949, 0.25, 0.2434], ["Bi", "2e", 0.668, 0.25, 0.1309], ["Zn", "2e", 0.0809, 0.25, 0.6059], ["Te", "2e", 0.1055, 0.25, 0.8714], ["Te", "2e", 0.5487, 0.25, 0.8273], ["Te", "2e", 0.7967, 0.25, 0.4715]], "relaxed_in": "r²SCAN+rVV10", "before_relaxation": {"source": "a calculated one from the Alexandria database", "space_group": "P2_1/m", "cell": {"a": 9.984, "b": 4.46, "c": 10.382, "beta": 106.26}, "sites": [["K", "2e", 0.1946, 0.25, 0.2391], ["Bi", "2e", 0.6663, 0.25, 0.1341], ["Zn", "2e", 0.0813, 0.25, 0.6042], ["Te", "2e", 0.1115, 0.25, 0.8677], ["Te", "2e", 0.5486, 0.25, 0.8334], ["Te", "2e", 0.799, 0.25, 0.4719]]}}, "values": {"formation_energy_eV_per_atom": -0.635, "energy_above_hull_meV_per_atom": 29, "cohesive_energy_eV_per_atom": 2.75, "band_gap_eV": 1.59, "gap_is_direct": false, "least_direct_gap_eV": 1.81, "density_g_per_cm3": 5.53, "volume_Å3_per_atom": 34.81, "magnetic_order": "none", "formation_energy_with_spin_orbit_eV_per_atom": -0.591, "band_gap_with_spin_orbit_eV": 0.94, "least_direct_gap_with_spin_orbit_eV": 1.0, "dimensions_of_bonding": 3, "is_polar": false, "nearest_neighbours_Å": {"Zn–Te": 2.63, "Bi–Te": 2.98, "K–Te": 3.54}, "neighbours": {"K": "7 Te at 3.54 to 3.63 Å", "Bi": "6 Te at 2.98 to 3.34 Å [BiTe₆ octahedron, uneven bonds, angles 86 to 94°]", "Zn": "4 Te (1 at 2.63, 2 at 2.72 and 1 at 2.73 Å) and 2 Zn at 3.18 Å [ZnTe₄ tetrahedron]", "Te1": "1 Zn at 2.63 Å, 2 Bi at 3.12 Å and 3 K (2 at 3.59 and 1 at 3.63 Å)", "Te2": "3 Bi (1 at 2.98 and 2 at 3.15 Å) and 2 K at 3.54 Å", "Te3": "3 Zn (2 at 2.72 and 1 at 2.73 Å), 1 Bi at 3.34 Å and 2 K at 3.61 Å"}, "shortest_distances_of_other_pairs_Å": {"Bi–Zn": 3.8}, "lowest_mixture_of_other_formulas": [{"formula": "KBiTe2", "space_group": "R-3m", "share_of_atoms": 0.667, "formation_energy_eV_per_atom": -0.729, "structure_is_by_analogy": true}, {"formula": "ZnTe", "space_group": "F-43m", "share_of_atoms": 0.333, "formation_energy_eV_per_atom": -0.534, "structure_is_from": "the Materials Project"}], "energy_above_that_mixture_meV_per_atom": 29}, "notes_on_the_results": {"notes": ["Through its 6 Te, Bi shares edges with 4 Bi and 2 Zn, and a corner with 1 Zn. Through its 4 Te, Zn shares edges with 2 Bi and 2 Zn, and corners with 1 Bi and 2 Zn (Zn–Te–Zn 108°). That count leaves out K.", "No moments survive from a start with parallel spins.", "The band gap is indirect, from a point near k = (0.04, 0.15, 0.43) to Γ. The least direct gap lies at the zone-boundary point k = (0.5, 0, −0.5). Here k is in the reciprocal axes of the conventional cell."], "on_the_method": {"known_error": "On compounds with a large volume per atom in our tests, it missed measured formation enthalpies by 0.06 eV per atom and volumes by 1.7% on average. Its competing phases and elements may have used any of our builds. Put on one zero, their energies agreed within 0.13 meV per atom in nine of ten, but about one magnetic run in fifty ended in another state."}}, "run_times": {"relaxation_and_ground_state": ["The learned potential PET-MAD, first guess at the structure, which DFT may not use (12 atoms): 9 s on 4 vCPUs (AMD EPYC).", "r²SCAN+rVV10 single point, 2 runs (12 atoms): 16 s (16 k-points) and 32 s (30 k-points, spin-polarised) on 4 vCPUs (Intel Xeon).", "r²SCAN+rVV10 single point (12 atoms, 90 k-points): 9 s on 16 vCPUs (Intel Xeon).", "r²SCAN+rVV10 relaxation (12 atoms, 30 k-points, 9 steps): 21 s on 16 vCPUs (AMD EPYC).", "r²SCAN+rVV10 single point with band energies, 2 runs (12 atoms, 30 k-points): 15 s (bands at 69 k-points) and 16 s (bands at 37 k-points) on 16 vCPUs (Intel Xeon).", "r²SCAN+rVV10 single point with band energies (12 atoms, 30 k-points, bands at 15 k-points): 32 s on 4 vCPUs (Intel Xeon).", "r²SCAN+rVV10+SOC single point with band energies, 2 runs (12 atoms, 16 k-points): 18 s (with a search for the band edges over many further k-points) and 19 s (bands at 14 k-points) on 16 vCPUs (Intel Xeon).", "Together these used 32 vCPU-minutes."]}}